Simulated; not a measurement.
{"property": "migration barrier, by several methods", "host": "ZrO2", "host_structure": "tetragonal", "defect": "interstitial Cl", "charge": -1, "unpaired_electrons": 0, "definition": "The highest point of the lowest path that was found on which the guest can travel without end in at least one direction, counted from the defect's lowest form (a form is a relaxed local minimum), at a fixed charge and spin. As for diffusion in equilibrium, the path needn't pass through that form, though a guest that starts there has to get out of it first. The guest may take a host atom's site while that atom stays beside it (within 3.3 Å for the lowest form, unless the path has a lower one, and about 4.7 Å on the way, or 0.3 Å more in the larger cell). It leaves out the energy to form the defect, and any trapping at others. That path is r²SCAN's, for travel within the (0 0 1) plane, to within about 0.05 eV. A rough first look in r²SCAN tried the charges +1 and −1. This one was taken as the lowest of those over part of the gap. It needn't be the stable one at a given Fermi level.", "in_every_method": "The structures are r²SCAN's, in fixed supercells on the host's r²SCAN lattice, and the other methods' values are at those. A method shares the doubts of those that it builds on. There is no zero-point, thermal or spin–orbit term, and the two functionals have no added dispersion term. The values are for supercells with no spin polarisation, and a state with opposite moments on two parts of the defect can be lower. A charged cell has a uniform background, and no correction, which would nearly cancel in a barrier.", "check_against_measurements": "The only measured barriers of interstitials in oxides were of H, Li and He in TiO₂, SnO₂ and In₂O₃. The methods agreed far better with each other than with those. The search can miss a lower form or path, which no later method would mend, and a measured barrier can include trapping or be along a harder direction.", "methods": [{"method": "r²SCAN", "program": "dft", "how": "Plane-wave PAW DFT, on the host's r²SCAN lattice, with the supercell fixed and all atoms free. Forms were relaxed from many starts and joined by climbing-image elastic bands, in r²SCAN at 420 eV, in 96 sites with one mean-value k-point. The search then went on from its low forms and hops in 216 sites with the Γ point. In all it took 241 relaxations and 150 bands in r²SCAN. r²SCAN's barrier is from single points on the deciding structures, at 520 eV with one mean-value k-point. Those runs were made earlier, and aren't among the times below.", "known_error": "It missed 5 measured barriers in oxides by 0.42 eV on average (at worst 1.16 too low).", "doubts": ["Some of these results are doubtful; see the notes after them."], "barrier_eV": 0.95, "notes_on_the_results": {"doubts": ["The r²SCAN search in the smaller supercell gave a path whose top lies 0.7 eV above this path's highest saddle in that same cell. The larger one's search is lighter, so a still lower path is likelier than usual.", "With this defect the whole of the smaller supercell can distort from the tetragonal structure, and fall in r²SCAN by 1.8 eV. The barrier is for a host that doesn't, and since the search sets aside any path on which it does, a lower one is likelier than usual.", "The lowest form's or the saddle's largest moves, in the smaller cell and then in HSE06, add up to over 0.8 Å, so HSE06's value is less sure. That was in the earlier runs, in which HSE06 also relaxed the structures."]}}, {"method": "HSE06", "program": "dft", "how": "r²SCAN's value, plus the change from r²SCAN to HSE06 in self-consistent single points, in 96 sites at 520 eV with one mean-value k-point.", "known_error": "It missed 5 measured barriers in oxides by 0.44 eV on average (at worst 1.17 too low).", "doubts": ["Some of these results are doubtful; see the notes after them."], "barrier_eV": 0.93, "notes_on_the_results": {"doubts": ["r²SCAN's value in the smaller cell, where this and the later corrections are taken, differs from the larger cell's by 0.20 eV."]}}, {"method": "RPA+ on r²SCAN's orbitals", "program": "dft", "how": "r²SCAN's value, plus the change from r²SCAN to exact exchange with random-phase correlation and a local short-range correction, evaluated once on r²SCAN's orbitals. That is for the whole cell of 96 sites at 500 eV, without the cores' correlation, at the one k-point (½, ½, 0).", "known_error": "It missed 5 measured barriers in oxides by 0.47 eV on average (at worst 1.16 too low). Another k-point moved its change by up to 0.24 eV in a test with a small gap, and by 0.03 or less in four others.", "barrier_eV": 1.0, "each_run_with_its_scf": ["27.7 minutes on 32 vCPUs, with 28 GiB", "26.2 minutes on 32 vCPUs, with 28 GiB"]}, {"method": "RPA+ on HSE06's orbitals", "program": "dft", "how": "HSE06's value, plus the change from HSE06 to exact exchange with random-phase correlation and a local short-range correction, evaluated once on HSE06's orbitals. That is for the whole cell of 96 sites at 500 eV, without the cores' correlation, at the one k-point (½, ½, 0).", "known_error": "It missed 5 measured barriers in oxides by 0.47 eV on average (at worst 1.16 too low). Other k-points moved its change by up to 0.05 eV in five hops in Si and Ge.", "barrier_eV": 0.99, "each_run_with_its_scf": ["34.4 minutes on 32 vCPUs, with 40 GiB", "33.3 minutes on 32 vCPUs, with 40 GiB"]}, {"method": "CCSD(T) embedded in RPA+", "program": "dft", "how": "The value in RPA+ on HSE06's orbitals, plus the change when coupled cluster with singles, doubles and perturbative triples replaces it for a region around the defect, in the same cell and at the same k-point. It keeps about 8 to 11 virtual natural orbitals for each occupied one, with an MP2 correction for more. The rest of the crystal stays in RPA+.", "known_error": "It missed 5 measured barriers in oxides by 0.46 eV on average (at worst 1.13 too low). A larger region or more virtual orbitals moved it by up to 0.03 eV in five simple closed-shell hops.", "why_null": "It wasn't run, since a region of whole shells, with all the nearest neighbours of the atoms that change, would have over about 48 occupied orbitals, the limit that was set for these machines' memory.", "barrier_eV": null}], "structures": {"about": "r²SCAN's places in the smaller cell, in Å, of the atoms near the change, at the minimum and then at the saddle, where like atoms are paired by nearness. The saddle needn't lie beside the minimum, so the arrows needn't show a single hop, and an atom's periodic image may be nearer to the guest than the place that is shown.", "unit_cell_ang": [[3.601, 0.0, 0.0], [0.0, 3.601, 0.0], [0.0, 0.0, 5.227]], "supercell_ang": [[0.0, 0.0, 10.454], [7.202, 7.202, 5.227], [-7.202, 7.202, -5.227]], "atoms": ["Cl 0.00 0.00 0.00 → -1.61 -0.01 0.72", "O 1.60 -1.78 -0.88 → 0.73 0.05 0.06", "O 1.70 -3.66 0.64 → 1.79 -1.89 -0.82", "Zr 1.72 -3.64 -1.73 → 1.71 -3.63 -1.89", "Zr 1.83 0.06 -1.99 → 1.75 0.04 -1.76", "Zr -0.13 2.17 1.03 → 0.09 1.86 0.90", "Zr -0.04 -2.35 0.73 → 0.02 -1.92 0.67", "Zr 3.23 -1.78 0.84 → 3.50 -1.78 0.77", "Zr 0.22 -5.47 0.86 → -0.06 -5.44 0.78", "Zr 3.53 -5.15 0.67 → 3.52 -5.39 0.71", "O 3.85 -3.37 -0.35 → 3.60 -3.57 -0.25", "O -0.40 -3.97 -0.45 → -0.01 -3.69 -0.36", "O 1.93 -5.51 -0.86 → 1.82 -5.42 -0.87", "O 1.83 1.86 -0.89 → 1.93 1.95 -0.80", "O 1.96 -5.70 1.93 → 1.75 -5.43 1.75", "O 1.47 -1.57 1.95 → 1.71 -1.75 1.86", "O -1.75 -1.90 1.84 → -1.86 -2.32 1.60", "O -0.08 -3.80 2.37 → 0.04 -3.65 2.27", "O -1.98 2.08 1.86 → -1.92 2.26 1.75", "O 3.53 -3.46 2.36 → 3.51 -3.54 2.33", "O -1.76 -1.84 -0.80 → -1.65 -1.82 -1.05", "O -3.63 0.02 -0.21 → -3.92 -0.04 -0.37", "O -0.16 0.51 2.61 → 0.02 0.45 2.64", "O -1.85 1.84 -0.76 → -2.13 1.86 -0.98", "O 3.47 -0.07 -0.37 → 3.59 0.01 -0.28", "O 1.72 -1.60 -3.46 → 1.65 -1.61 -3.41", "O -3.59 -0.02 2.39 → -3.65 -0.03 2.35", "Zr -1.92 0.00 -1.84 → -1.99 0.02 -1.97", "Zr -1.89 0.07 3.53 → -1.86 0.11 3.43", "Zr -3.69 1.84 0.76 → -3.65 1.82 0.66", "Zr 1.74 -3.59 3.38 → 1.74 -3.55 3.37", "Zr -3.60 -1.80 0.80 → -3.69 -1.81 0.76", "O -0.10 0.12 -2.78 → -0.10 0.27 -2.59", "O 1.77 1.95 1.77 → 1.90 1.98 1.84", "O 3.41 -3.48 -2.87 → 3.46 -3.37 -2.84", "O 0.03 -3.60 -2.93 → -0.06 -3.56 -2.99"]}, "run_times": ["r²SCAN single point, in the DFT code, 2 runs (97 atoms): 11 to 13 s each on 16 vCPUs (AMD EPYC).", "HSE06 single point, in the DFT code, 2 runs (97 atoms): 58 to 72 s each on 16 vCPUs (AMD EPYC).", "RPA+ single point on r²SCAN's orbitals, in the DFT code, 2 runs (97 atoms): 1,571 to 1,663 s each on 32 vCPUs (AMD EPYC).", "RPA+ single point on HSE06's orbitals, in the DFT code, 2 runs (97 atoms): 2,001 to 2,068 s each on 32 vCPUs (AMD EPYC)."]}